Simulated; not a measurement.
{"material": "P4/mmm CuAu(001) on I-42d AgInS₂(110)", "family": "metals on semiconductors and insulators", "design": {"substrate": "AgInS2", "film": "CuAu", "fit": 1}, "method": "One abrupt interface between two stoichiometric slabs in vacuum, at 0 K, with the film strained to the substrate. Indices are on the axes of each space group's standard setting. Each crystal was relaxed beforehand in r²SCAN+rVV10 in VASP. The learned potential PET-MAD ranked its faces and endings, and with D3 chose the arrangement, and but for magnetic metals and some other magnets set the film's thinning and inner displacements and each slab's far face, which DFT holds as they are. r²SCAN+rVV10 in our DFT code (PAW, 480 eV, dipole correction) relaxed up to 6 Å on each side of the interface, and the same atoms of each slab alone, for up to three pairs of endings. The values are those of the pair with the highest work of separation less the cost of its two cuts, which is the potential's less what the bare slabs gain in DFT. Band edges are those of the unstrained bulk crystals in HSE06, plus any spin–orbit shift from r²SCAN in VASP, lined up by the atoms' potentials in each slab's middle, and followed to the interface along any field there.", "check_against_measurements": {"summary": "The barriers were compared with published measurements on 249 pairs, whatever face was measured and with a pair's two barriers related by its measured gap, and were 0.45 eV off for electrons and 0.53 for holes (root mean square), with the largest misses on wide gaps. Their differences between two substrates under one metal beat predicting none, though for electrons only narrowly without the gaps of over 5 eV, but those between two metals on one substrate didn't: they were 0.44 eV off against 0.38, though 70% of those measured at 0.2 eV or more had the right sign. The works were compared with those of 62 pairs, mostly from liquid drops on ceramics or glass and then raised by 28% (the median by which the solid metals' calculated surface energies exceed their liquids' measured surface tensions), and were 0.76 J/m² too high on average, most of all on nitrides, SiC and diamond, and their differences were worse than predicting none (1.04 against 0.54 J/m²). The dipole is unchecked. Where two metals' barriers were calculated to differ by 0.65 eV or more, the measured difference was typically a third of that, so a ranking of metals is the calculation's, and may not hold in real contacts. The 25 electron barriers that were calculated at 0.6 eV or less, with 1.5 eV or more for holes, were 0.5 eV too low on average. About a fifth of the library was added after this comparison: most of its magnets, ordered alloys and semimetals, every crystal of over 24 atoms, and those with Pr, Nd or a noble gas. Eleven electron barriers with those metals, seven of them Cr's, were then 0.77 eV off, or 0.43 without Cr on BN, which was 2.2 eV too low. Three more were stopped unfinished.", "properties": {"electron barrier": {"bar": "missed, with an error in a change of substrate of 0.63 eV, against a bar of 0.40 and 1.31 for predicting no change", "least_change_taken_as_resolved": "0.65 eV"}, "hole barrier": {"bar": "missed, with an error in a change of substrate of 0.80 eV, against a bar of 0.40 and 1.71 for predicting no change", "least_change_taken_as_resolved": "0.8 eV"}}, "failed": {"a barrier's change between two metals on one substrate": "an error of 0.44 eV, against a bar of 0.40 and 0.38 for predicting no change", "work of separation": "an error in a change of 1.04 J/m², against a bar of 0.45 and 0.54 for predicting no change"}}, "warnings": ["Nothing tests how far the two crystals would react in time, or whether this interface could be grown. Other faces, endings or oxygen contents can give very different values."], "caution": "Some of these results are doubtful; see the notes after them.", "substrate": {"formula": "AgInS2", "space_group": "I-42d", "face": "(110)", "cells_in_the_ending": 1, "outer_planes_before_relaxing": "AgInS₂, AgInS₂ at 2.1 Å", "on_the_relaxed_bare_face": "each element's outermost atom lies at a depth of 0.0 Å for S, 1.0 Å for In and 1.0 Å for Ag", "hse06_gap_eV": 1.45, "r2scan_rvv10_gap_without_spin_orbit_coupling_eV": 0.78, "spin_orbit_coupling_included": true, "bare_ionisation_energy_eV": 6.35, "bare_electron_affinity_eV": 4.9}, "film": {"formula": "CuAu", "space_group": "P4/mmm", "face": "(001)", "cells_in_the_ending": 1, "outer_planes_before_relaxing": "Cu, Au at 1.7 Å", "on_the_relaxed_bare_face": "each element's outermost atom lies at a depth of 0.0 Å for Cu and 1.7 Å for Au", "note": "The lattice lengths are the unstrained crystal's, and the bare levels the strained film's.", "bare_work_function_eV": 4.45}, "fit": "12 cells of CuAu(001) on 2 of AgInS₂(110), with [100] along [1-10], in 93.3 Å² and 184 atoms; the film is strained by −3.1% and −4.4% in the plane and +7.0% along its normal", "values": {"electron_barrier_eV": -0.08, "hole_barrier_eV": 1.53, "work_of_separation_J_per_m2": 1.83, "shortest_distance_across_A": 2.24, "interface_dipole_eV": -0.37}, "standard_errors": {"electron_barrier_eV": 0.2, "hole_barrier_eV": 0.2, "interface_dipole_eV": 0.2}, "definitions": {"electron_barrier_eV": "The substrate's conduction edge less the Fermi level.", "hole_barrier_eV": "The Fermi level less the substrate's valence edge.", "work_of_separation_J_per_m2": "The energy to part the interface into two relaxed slabs, with the film still strained.", "shortest_distance_across_A": "The shortest distance between an atom of the substrate and one of the film.", "interface_dipole_eV": "How far joining raises the film's levels against the substrate's, from where a common vacuum level puts them.", "standard_errors": "Rough allowances for tied endings, a field in a slab, charge in r²SCAN's bands or a semimetal's gap on the k-mesh. They aren't statistical, and leave out the method's own error."}, "search": ["the learned potential PET-MAD, with D3's dispersion, relaxed 32 placings of 2 pairs of endings, and has a work of separation of 1.99 J/m² for this one", "AgInS₂ ends, before relaxing and in one cell of its face, in AgInS₂, AgInS₂ at 2.1 Å", "CuAu ends, before relaxing and in one cell of its face, in Cu, Au at 1.7 Å"], "other_endings": ["in the same DFT with CuAu ending in Au, Cu at 1.7 Å, which ranks 0.91 J/m² behind: electron barrier 0.50 eV, hole barrier 0.95 eV, dipole −0.42 eV and work of separation 0.94 J/m², with a bare work function of 4.98 eV for CuAu and Au–S nearest across (its joined cell's furthest atom, of In, moved 0.42 Å)"], "bonding": "shortest distance across 2.24 Å (Cu–S, the film's atom first); contacts within 1.17 times their covalent radii and 0.7 Å of both atoms' shortest: Cu–S 12.9 per nm² at 2.24–2.37 Å, Cu–Ag 8.6 per nm² at 2.57–2.71 Å, Cu–In 8.6 per nm² at 2.57–2.76 Å", "structure": {"cell_A": [[4.945, 6.68, 0.0], [-9.025, 6.68, 0.0], [0.0, 0.0, 50.4]], "symbols": "S Ag In S S Ag In S S Ag In S S Ag In S S Ag In S S Ag In S S Ag In S S Ag In S S Ag In S S Ag In S S Ag In S S Ag In S S Ag In S S Ag In S S Ag In S S Ag In S S Ag In S S Ag In S S Ag In S S Ag In S S Ag In S S Ag In S Au Cu Au Cu Au Cu Au Cu Au Cu Au Cu Au Cu Au Cu Au Cu Au Cu Au Cu Au Cu Au Cu Au Cu Au Cu Au Cu Au Cu Au Cu Au Cu Au Cu Au Cu Au Cu Au Cu Au Cu Au Cu Au Cu Au Cu Au Cu Au Cu Au Cu Au Cu Au Cu Au Cu Au Cu Au Cu Au Cu Au Cu Au Cu Au Cu Au Cu Au Cu Au Cu Au Cu Au Cu Au Cu Au Cu Au Cu Au Cu", "substrate_atoms": 88, "positions_from_the_learned_potential_A": [[-6.69, 7.44, 7.28], [-6.33, 9.62, 8.33], [-1.61, 6.46, 8.29], [-4.12, 10.8, 7.79], [-3.26, 7.44, 9.8], [-5.82, 6.83, 9.55], [-3.05, 9.9, 9.81], [1.25, 4.23, 9.92], [-4.2, 10.78, 11.84], [-2.02, 6.64, 11.91], [2.47, 3.36, 11.89], [-6.62, 7.55, 11.9], [1.37, 4.21, 13.92], [-3.06, 10.02, 13.96], [-5.53, 6.68, 13.96], [-3.19, 7.48, 14.0], [-6.69, 7.48, 16.0], [2.47, 3.34, 16.04], [-2.04, 6.68, 16.04], [-4.16, 10.89, 16.08], [-3.14, 7.55, 18.08], [-5.53, 6.68, 18.12], [-3.06, 10.02, 18.12], [1.32, 4.14, 18.16], [-4.21, 10.82, 20.15], [-2.04, 6.68, 20.2], [2.47, 3.34, 20.2], [-6.64, 7.55, 20.24], [1.37, 4.21, 22.23], [-3.06, 10.02, 22.27], [-5.53, 6.68, 22.27], [-3.19, 7.48, 22.32], [-6.7, 7.53, 24.28], [-6.36, 10.05, 24.22], [-2.02, 6.75, 24.35], [-4.02, 10.89, 24.53], [-3.19, 7.63, 26.35], [-5.6, 6.49, 26.26], [-2.9, 10.1, 26.61], [1.42, 4.11, 26.34], [-3.54, 10.56, 29.04], [-0.08, 0.83, 28.52], [1.74, 3.3, 28.67], [-6.16, 7.56, 28.5], [0.29, 7.44, 7.28], [0.65, 9.62, 8.33], [-8.59, 6.46, 8.29], [-2.08, 4.12, 7.79], [3.72, 7.44, 9.8], [1.16, 6.83, 9.55], [-1.01, 3.22, 9.81], [-0.79, 10.91, 9.92], [-2.16, 4.1, 11.84], [-4.05, 13.32, 11.91], [-4.51, 3.36, 11.89], [0.36, 7.55, 11.9], [-5.62, 4.21, 13.92], [-1.02, 3.34, 13.96], [1.45, 6.68, 13.96], [3.79, 7.48, 14.0], [0.3, 7.48, 16.0], [-4.51, 3.34, 16.04], [4.94, 6.68, 16.04], [-2.12, 4.21, 16.08], [-1.1, 0.87, 18.08], [1.45, 6.68, 18.12], [-1.02, 3.34, 18.12], [-0.72, 10.82, 18.16], [-2.17, 4.14, 20.15], [-0.0, 0.0, 20.2], [0.43, 10.02, 20.2], [0.35, 7.55, 20.24], [-5.62, 4.21, 22.23], [-1.02, 3.34, 22.27], [1.45, 6.68, 22.27], [3.79, 7.48, 22.32], [0.36, 7.39, 24.39], [0.54, 9.86, 24.15], [-4.07, 13.35, 24.34], [-2.15, 4.29, 24.35], [-1.19, 0.9, 26.31], [1.29, 6.68, 26.66], [-0.91, 3.39, 26.24], [-0.51, 10.67, 26.36], [-1.92, 3.7, 28.5], [-2.83, 6.67, 28.59], [-4.64, 4.27, 28.69], [0.88, 7.18, 29.09], [0.91, 7.2, 43.12], [-1.05, 6.92, 41.36], [0.91, 7.2, 39.53], [-1.04, 6.92, 37.7], [0.91, 7.2, 35.86], [-1.1, 6.89, 34.04], [0.92, 7.19, 32.37], [-0.98, 6.93, 30.39], [3.16, 5.53, 43.12], [1.21, 5.25, 41.36], [3.17, 5.53, 39.53], [1.21, 5.25, 37.7], [3.16, 5.53, 35.86], [1.2, 5.19, 34.05], [3.16, 5.53, 32.3], [1.31, 5.29, 30.34], [-3.61, 10.54, 43.12], [-5.56, 10.26, 41.36], [-3.6, 10.54, 39.53], [-5.56, 10.26, 37.7], [-3.6, 10.54, 35.86], [-5.61, 10.23, 34.04], [-3.6, 10.53, 32.35], [-5.45, 10.41, 30.4], [-1.35, 8.87, 43.12], [-3.3, 8.59, 41.36], [-1.35, 8.87, 39.53], [-3.3, 8.59, 37.7], [-1.35, 8.87, 35.86], [-3.33, 8.54, 34.05], [-1.35, 8.87, 32.3], [-3.26, 8.64, 30.33], [-2.39, 2.75, 43.12], [0.6, 9.15, 41.36], [-2.39, 2.75, 39.53], [0.6, 9.15, 37.7], [-2.39, 2.75, 35.86], [0.62, 9.2, 34.04], [-2.4, 2.76, 32.18], [0.52, 9.02, 30.42], [-0.13, 1.08, 43.12], [2.86, 7.48, 41.36], [-0.13, 1.08, 39.53], [2.86, 7.48, 37.7], [-0.13, 1.08, 35.86], [2.9, 7.52, 34.05], [-0.17, 1.08, 32.11], [2.85, 7.41, 30.31], [-6.9, 6.09, 43.12], [-3.91, 12.49, 41.36], [-6.9, 6.09, 39.53], [-3.91, 12.49, 37.7], [-6.9, 6.09, 35.86], [-3.9, 12.54, 34.05], [-6.88, 6.07, 32.25], [-3.92, 12.44, 30.41], [-4.65, 4.42, 43.12], [-1.65, 10.82, 41.36], [-4.64, 4.42, 39.53], [-1.65, 10.82, 37.7], [-4.64, 4.42, 35.86], [-1.6, 10.84, 34.06], [-4.64, 4.42, 32.09], [-1.67, 10.75, 30.38], [-0.74, 4.97, 43.12], [-2.69, 4.7, 41.36], [-0.74, 4.98, 39.53], [-2.69, 4.7, 37.7], [-0.74, 4.97, 35.86], [-2.72, 4.73, 33.99], [-0.72, 4.96, 32.22], [-2.59, 4.82, 30.36], [1.51, 3.3, 43.12], [-0.44, 3.03, 41.36], [1.52, 3.31, 39.53], [-0.44, 3.03, 37.7], [1.52, 3.3, 35.86], [-0.41, 3.0, 34.01], [1.51, 3.3, 32.07], [-0.53, 2.96, 30.19], [-5.25, 8.31, 43.12], [-7.21, 8.04, 41.36], [-5.25, 8.32, 39.53], [-7.2, 8.04, 37.7], [-5.25, 8.31, 35.86], [-7.24, 8.06, 34.0], [-5.27, 8.32, 32.18], [-7.34, 7.86, 30.37], [-3.0, 6.64, 43.12], [-4.95, 6.37, 41.36], [-2.99, 6.65, 39.53], [-4.95, 6.37, 37.7], [-3.0, 6.64, 35.86], [-4.9, 6.35, 34.0], [-3.01, 6.68, 32.07], [-4.99, 6.5, 30.19]], "relaxed_positions_A": [[-6.69, 7.44, 7.28], [-6.33, 9.62, 8.33], [-1.61, 6.46, 8.29], [-4.12, 10.8, 7.79], [-3.26, 7.44, 9.8], [-5.82, 6.83, 9.55], [-3.05, 9.9, 9.81], [1.25, 4.23, 9.92], [-4.2, 10.78, 11.84], [-2.02, 6.64, 11.91], [2.47, 3.36, 11.89], [-6.62, 7.55, 11.9], [1.37, 4.21, 13.92], [-3.06, 10.02, 13.96], [-5.53, 6.68, 13.96], [-3.19, 7.48, 14.0], [-6.69, 7.48, 16.0], [2.47, 3.34, 16.04], [-2.04, 6.68, 16.04], [-4.16, 10.89, 16.08], [-3.14, 7.55, 18.08], [-5.53, 6.68, 18.12], [-3.06, 10.02, 18.12], [1.32, 4.14, 18.16], [-4.21, 10.82, 20.15], [-2.04, 6.68, 20.2], [2.47, 3.34, 20.2], [-6.64, 7.55, 20.24], [1.37, 4.21, 22.23], [-3.06, 10.02, 22.27], [-5.53, 6.68, 22.27], [-3.19, 7.48, 22.32], [-6.7, 7.54, 24.26], [-6.37, 10.06, 24.25], [-2.01, 6.75, 24.35], [-4.02, 10.88, 24.51], [-3.19, 7.62, 26.32], [-5.6, 6.51, 26.25], [-2.91, 10.09, 26.61], [1.41, 4.13, 26.34], [-3.56, 10.57, 29.02], [-0.11, 0.84, 28.56], [1.74, 3.32, 28.68], [-6.12, 7.58, 28.51], [0.29, 7.44, 7.28], [0.65, 9.62, 8.33], [-8.59, 6.46, 8.29], [-2.08, 4.12, 7.79], [3.72, 7.44, 9.8], [1.16, 6.83, 9.55], [-1.01, 3.22, 9.81], [-0.79, 10.91, 9.92], [-2.16, 4.1, 11.84], [-4.05, 13.32, 11.91], [-4.51, 3.36, 11.89], [0.36, 7.55, 11.9], [-5.62, 4.21, 13.92], [-1.02, 3.34, 13.96], [1.45, 6.68, 13.96], [3.79, 7.48, 14.0], [0.3, 7.48, 16.0], [-4.51, 3.34, 16.04], [4.94, 6.68, 16.04], [-2.12, 4.21, 16.08], [-1.1, 0.87, 18.08], [1.45, 6.68, 18.12], [-1.02, 3.34, 18.12], [-0.72, 10.82, 18.16], [-2.17, 4.14, 20.15], [0.0, 0.0, 20.2], [0.43, 10.02, 20.2], [0.35, 7.55, 20.24], [-5.62, 4.21, 22.23], [-1.02, 3.34, 22.27], [1.45, 6.68, 22.27], [3.79, 7.48, 22.32], [0.37, 7.4, 24.38], [0.54, 9.87, 24.18], [-4.07, 13.34, 24.35], [-2.15, 4.28, 24.34], [-1.17, 0.9, 26.3], [1.33, 6.69, 26.67], [-0.93, 3.4, 26.26], [-0.53, 10.69, 26.35], [-1.93, 3.67, 28.53], [-2.84, 6.69, 28.59], [-4.66, 4.27, 28.7], [0.87, 7.17, 29.09], [0.9, 7.2, 43.14], [-1.05, 6.92, 41.37], [0.9, 7.2, 39.54], [-1.05, 6.92, 37.71], [0.9, 7.2, 35.88], [-1.1, 6.88, 34.06], [0.91, 7.19, 32.39], [-1.0, 6.95, 30.41], [3.16, 5.53, 43.14], [1.21, 5.25, 41.37], [3.16, 5.53, 39.54], [1.21, 5.25, 37.71], [3.16, 5.53, 35.88], [1.19, 5.19, 34.07], [3.16, 5.54, 32.31], [1.29, 5.29, 30.37], [-3.61, 10.54, 43.14], [-5.56, 10.26, 41.37], [-3.61, 10.54, 39.54], [-5.56, 10.26, 37.71], [-3.61, 10.54, 35.88], [-5.61, 10.22, 34.06], [-3.6, 10.53, 32.38], [-5.44, 10.4, 30.43], [-1.36, 8.87, 43.14], [-3.31, 8.59, 41.37], [-1.35, 8.87, 39.54], [-3.31, 8.59, 37.71], [-1.35, 8.87, 35.88], [-3.34, 8.54, 34.06], [-1.35, 8.87, 32.31], [-3.25, 8.64, 30.35], [-2.4, 2.75, 43.14], [0.6, 9.15, 41.37], [-2.39, 2.75, 39.54], [0.6, 9.15, 37.71], [-2.39, 2.75, 35.88], [0.63, 9.21, 34.06], [-2.41, 2.77, 32.18], [0.51, 9.01, 30.43], [-0.14, 1.08, 43.14], [2.85, 7.48, 41.37], [-0.14, 1.08, 39.54], [2.85, 7.48, 37.71], [-0.14, 1.08, 35.88], [2.9, 7.53, 34.07], [-0.18, 1.08, 32.14], [2.84, 7.39, 30.33], [-6.91, 6.09, 43.14], [-3.91, 12.49, 41.37], [-6.9, 6.09, 39.54], [-3.91, 12.49, 37.71], [-6.91, 6.09, 35.88], [-3.89, 12.54, 34.07], [-6.88, 6.07, 32.25], [-3.93, 12.44, 30.44], [-4.65, 4.42, 43.14], [-1.66, 10.82, 41.37], [-4.65, 4.42, 39.54], [-1.66, 10.82, 37.71], [-4.65, 4.42, 35.88], [-1.61, 10.84, 34.07], [-4.65, 4.42, 32.1], [-1.7, 10.75, 30.4], [-0.75, 4.97, 43.14], [-2.7, 4.69, 41.37], [-0.74, 4.97, 39.54], [-2.7, 4.7, 37.71], [-0.75, 4.97, 35.88], [-2.73, 4.73, 34.0], [-0.72, 4.96, 32.22], [-2.58, 4.84, 30.36], [1.51, 3.3, 43.14], [-0.44, 3.02, 41.37], [1.51, 3.3, 39.54], [-0.44, 3.03, 37.71], [1.51, 3.3, 35.88], [-0.42, 3.0, 34.01], [1.51, 3.31, 32.1], [-0.53, 2.94, 30.21], [-5.26, 8.31, 43.14], [-7.21, 8.03, 41.37], [-5.26, 8.32, 39.54], [-7.21, 8.04, 37.71], [-5.26, 8.31, 35.88], [-7.25, 8.06, 34.01], [-5.29, 8.32, 32.2], [-7.33, 7.86, 30.38], [-3.0, 6.64, 43.14], [-4.96, 6.36, 41.37], [-3.0, 6.65, 39.54], [-4.95, 6.37, 37.71], [-3.0, 6.64, 35.88], [-4.91, 6.35, 34.01], [-3.01, 6.69, 32.11], [-4.96, 6.53, 30.21]], "largest_force_eV_per_A": 0.031}, "notes_on_the_results": {"known_limit": "Against measurements of liquid metals on crystals with a gap, this method's works of separation did worse than predicting no change. They are those of ideal, clean faces, and can be many times the measured ones, above all on diamond, SiC and nitrides. Our DFT code often warns that a k-mesh, which is shifted off Γ, lacks the crystal's symmetry. For 107 bulk crystals with that warning, the HSE06 gaps were within 0.1 eV of VASP's. Its effect on the slabs is untested. ", "warnings": ["The Fermi level has reached r²SCAN's own conduction band, whose carriers hold it back, so the barriers are less sure. The edges are read just behind the relaxed atoms.", "A negative barrier's size isn't reliable, since the edges were corrected after the charge had settled, and the k-mesh misses the band's extremum. It means that there is little or no barrier, and that the other is about the gap.", "The crystals have begun to react or mix, and the values include that. These atoms have lost at least half of their shortest bonds to their own crystal, and are bonded to the other: 1 S of AgInS₂ (from In to Cu) and 1 S of AgInS₂ (from Ag to Cu).", "The calculated cell of CuAu differs in shape from its measured one by over 5%, so the fit and the strains may not be the real crystal's."]}, "run_times": ["structure search with the learned potential PET-MAD and D3 (184 atoms): 351 s on 16 vCPUs (Intel Xeon).", "r²SCAN+rVV10 potentials and edges of a bulk crystal in our DFT code (8 atoms): 7 s on 16 vCPUs (AMD EPYC).", "HSE06 band edges of a bulk crystal in our DFT code (8 atoms): 20 s on 16 vCPUs (AMD EPYC).", "r²SCAN+rVV10 relaxation of a slab in our DFT code, 5 runs (88 to 184 atoms): 52 to 810 s each on 16 vCPUs (Intel Xeon).", "r²SCAN+rVV10 single point of a slab in our DFT code, 2 runs (184 atoms): 329 to 641 s each on 60 vCPUs (AMD EPYC, Intel Xeon).", "r²SCAN+rVV10 single point of a slab in our DFT code, 3 runs (88 to 96 atoms): 148 to 266 s each on 16 vCPUs (Intel Xeon)."]}